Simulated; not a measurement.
{"material": "Im-3m Mo(110) on Fm-3m ThN(110)", "family": "joints between two conductors", "design": {"substrate": "ThN", "film": "Mo", "fit": 1}, "method": "One abrupt interface between two stoichiometric slabs in vacuum, at 0 K, with the film strained to the substrate. Indices are on the axes of each space group's standard setting. Each crystal was relaxed beforehand in r²SCAN+rVV10 in VASP. The learned potential PET-MAD ranked its faces and endings, and with D3 chose the arrangement, and but for magnetic metals and some other magnets set the film's thinning and inner displacements and each slab's far face, which DFT holds as they are. r²SCAN+rVV10 in our DFT code (PAW, 480 eV, dipole correction) relaxed up to 6 Å on each side of the interface, and the same atoms of each slab alone, for up to three pairs of endings. The values are those of the pair with the highest work of separation less the cost of its two cuts, which is the potential's less what the bare slabs gain in DFT.", "check_against_measurements": {"summary": "The works were compared with published values for 30 pairs. The 6 pairs of solid elements, whose values rest on estimated surface energies, were 0.27 J/m² off (root mean square), but the 24 of a metal on a carbide, nitride or boride, mostly measured as liquid drops and then raised by 28% (the median by which the solid metals' calculated surface energies exceed their liquids' measured surface tensions), were 1.3 J/m² too high on average, and their differences hardly beat predicting none (1.15 against 1.26 J/m²). The work functions of 41 faces, nearly all of elements, were 0.31 eV off, and 0.11 eV too low on average. Works between other compounds, and the distance, are unchecked. About a fifth of the library was added after this comparison: most of its magnets, ordered alloys and semimetals, every crystal of over 24 atoms, and those with Pr, Nd or a noble gas.", "properties": {"work of separation": {"bar": "missed, with an error in a change of 1.18 J/m², against a bar of 0.45 and 1.44 for predicting no change", "least_change_taken_as_resolved": "1.45 J/m²"}, "contact potential": {"bar": "missed, with an error in a change of 0.41 eV, against a bar of 0.30 and 0.82 for predicting no change", "least_change_taken_as_resolved": "0.45 eV"}}}, "warnings": ["Nothing tests how far the two crystals would react in time, or whether this interface could be grown. Other faces, endings or oxygen contents can give very different values."], "substrate": {"formula": "ThN", "space_group": "Fm-3m", "lattice_lengths_A": [5.16, 5.16, 5.16], "face": "(110)", "cells_in_the_ending": 1, "outer_planes_before_relaxing": "ThN, ThN at 1.8 Å", "on_the_relaxed_bare_face": "each element's outermost atom lies at a depth of 0.0 Å for Th and 0.3 Å for N", "bare_work_function_eV": 3.06}, "film": {"formula": "Mo", "space_group": "Im-3m", "lattice_lengths_A": [3.149, 3.149, 3.149], "face": "(110)", "cells_in_the_ending": 1, "outer_planes_before_relaxing": "Mo, Mo at 2.2 Å", "note": "The lattice lengths are the unstrained crystal's, and the bare levels the strained film's.", "bare_work_function_eV": 4.72}, "fit": "8 cells of Mo(110) on 3 of ThN(110), with [001] along [1-1-2], in 56.5 Å² and 90 atoms; the film is strained by +0.4% and +0.4% in the plane and −0.2% along its normal", "values": {"work_of_separation_J_per_m2": 3.06, "shortest_distance_across_A": 2.02, "contact_potential_eV": 1.66}, "standard_errors": {}, "definitions": {"work_of_separation_J_per_m2": "The energy to part the interface into two relaxed slabs, with the film still strained.", "shortest_distance_across_A": "The shortest distance between an atom of the substrate and one of the film.", "contact_potential_eV": "The film's work function less the substrate's, on the bare faces that join."}, "search": ["the learned potential PET-MAD, with D3's dispersion, relaxed 32 placings, and has a work of separation of 3.25 J/m² for this one", "ThN ends, before relaxing and in one cell of its face, in ThN, ThN at 1.8 Å"], "other_endings": [], "bonding": "shortest distance across 2.02 Å (Mo–N, the film's atom first); contacts within 1.17 times their covalent radii and 0.7 Å of both atoms' shortest: Mo–N 8.9 per nm² at 2.02–2.26 Å, Mo–Th 8.9 per nm² at 2.61–3.11 Å", "structure": {"cell_A": [[3.649, 5.16, 0.0], [-7.298, 5.16, 0.0], [0.0, 0.0, 38.4]], "symbols": "Th N Th N Th N Th N Th N Th N Th N Th N Th N Th N Th N Th N Th N Th N Th N Th N Th N Th N Th N Th N Th N Mo Mo Mo Mo Mo Mo Mo Mo Mo Mo Mo Mo Mo Mo Mo Mo Mo Mo Mo Mo Mo Mo Mo Mo Mo Mo Mo Mo Mo Mo Mo Mo Mo Mo Mo Mo Mo Mo Mo Mo Mo Mo Mo Mo Mo Mo Mo Mo", "substrate_atoms": 42, "positions_from_the_learned_potential_A": [[-3.65, 5.15, 7.3], [-3.64, 7.73, 7.55], [-1.82, 7.73, 8.99], [-1.82, 5.15, 8.88], [-3.65, 5.16, 10.86], [-3.64, 7.74, 10.88], [-1.82, 7.74, 12.62], [-1.82, 5.16, 12.62], [-3.65, 5.16, 14.38], [-3.65, 7.75, 14.44], [-1.82, 7.75, 16.24], [-1.84, 5.17, 16.18], [-3.65, 5.17, 17.89], [-3.47, 7.77, 18.08], [-3.65, 10.31, 7.3], [0.01, 2.57, 7.55], [-5.47, 7.73, 8.99], [-5.47, 5.15, 8.88], [-3.65, 10.32, 10.86], [0.0, 2.58, 10.88], [1.82, 2.58, 12.62], [-5.47, 5.16, 12.62], [-0.0, 0.01, 14.37], [0.0, 2.59, 14.51], [-5.44, 7.74, 16.29], [-5.46, 5.17, 16.18], [-0.01, 0.01, 17.86], [0.0, 2.6, 17.78], [0.0, 5.15, 7.3], [0.01, 7.73, 7.55], [-1.82, 2.57, 8.99], [1.83, 5.15, 8.88], [-0.0, 5.16, 10.86], [-3.64, 2.58, 10.88], [-1.82, 2.58, 12.62], [1.82, 5.16, 12.62], [-0.0, 5.15, 14.37], [-3.64, 2.59, 14.44], [-1.86, 2.6, 16.29], [1.83, 5.17, 16.21], [0.01, 5.19, 17.86], [-0.17, 7.76, 18.08], [0.92, 3.89, 31.1], [0.01, 2.6, 28.99], [0.92, 3.89, 26.77], [0.0, 2.6, 24.58], [0.92, 3.87, 22.33], [0.0, 2.6, 19.85], [-2.73, 6.47, 31.1], [-3.64, 5.18, 28.99], [-2.73, 6.47, 26.77], [-3.64, 5.18, 24.55], [-2.74, 6.53, 22.37], [-3.64, 5.19, 20.46], [0.01, 6.47, 31.1], [-0.91, 5.18, 28.99], [0.01, 6.47, 26.77], [-0.91, 5.17, 24.55], [-0.02, 6.52, 22.32], [-1.0, 5.13, 20.33], [-0.91, 1.31, 31.1], [1.83, 5.18, 28.99], [-0.91, 1.31, 26.77], [1.83, 5.18, 24.52], [-0.91, 1.33, 22.34], [1.83, 5.18, 20.3], [-3.64, 9.05, 31.1], [-4.56, 7.76, 28.99], [-3.64, 9.05, 26.77], [-4.55, 7.77, 24.58], [-3.61, 9.0, 22.32], [-4.52, 7.85, 19.97], [-4.56, 3.89, 31.1], [-1.82, 7.76, 28.99], [-4.56, 3.89, 26.77], [-1.82, 7.76, 24.57], [-4.54, 3.83, 22.37], [-1.82, 7.76, 19.7], [-1.82, 3.89, 31.1], [-2.73, 2.6, 28.99], [-1.82, 3.89, 26.77], [-2.73, 2.59, 24.58], [-1.78, 3.83, 22.35], [-2.77, 2.53, 19.97], [-5.47, 6.47, 31.1], [-6.38, 5.18, 28.99], [-5.47, 6.47, 26.77], [-6.38, 5.19, 24.55], [-5.51, 6.53, 22.35], [-6.28, 5.24, 20.34]], "relaxed_positions_A": [[-3.65, 5.15, 7.3], [-3.64, 7.73, 7.55], [-1.82, 7.73, 8.99], [-1.82, 5.15, 8.88], [-3.65, 5.16, 10.86], [-3.64, 7.74, 10.88], [-1.82, 7.74, 12.62], [-1.82, 5.16, 12.62], [-3.65, 5.16, 14.42], [-3.64, 7.75, 14.46], [-1.82, 7.74, 16.28], [-1.84, 5.15, 16.23], [-3.65, 5.17, 17.97], [-3.5, 7.75, 18.16], [-3.65, 10.31, 7.3], [0.01, 2.57, 7.55], [-5.47, 7.73, 8.99], [-5.47, 5.15, 8.88], [-3.65, 10.32, 10.86], [0.0, 2.58, 10.88], [1.82, 2.58, 12.62], [-5.47, 5.16, 12.62], [0.0, 0.01, 14.42], [0.0, 2.58, 14.55], [-5.44, 7.74, 16.3], [-5.45, 5.18, 16.22], [0.02, -0.02, 17.94], [0.0, 2.59, 17.91], [0.0, 5.15, 7.3], [0.01, 7.73, 7.55], [-1.82, 2.57, 8.99], [1.83, 5.15, 8.88], [-0.0, 5.16, 10.86], [-3.64, 2.58, 10.88], [-1.82, 2.58, 12.62], [1.82, 5.16, 12.62], [-0.0, 5.15, 14.42], [-3.66, 2.58, 14.46], [-1.85, 2.59, 16.3], [1.83, 5.16, 16.31], [-0.02, 5.2, 17.94], [-0.14, 7.75, 18.16], [0.91, 3.89, 31.23], [0.0, 2.59, 29.12], [0.92, 3.88, 26.9], [0.0, 2.59, 24.7], [0.93, 3.86, 22.48], [0.0, 2.59, 19.92], [-2.73, 6.47, 31.23], [-3.65, 5.17, 29.12], [-2.73, 6.46, 26.9], [-3.65, 5.17, 24.67], [-2.74, 6.52, 22.5], [-3.65, 5.17, 20.57], [0.0, 6.47, 31.23], [-0.91, 5.17, 29.12], [0.0, 6.46, 26.9], [-0.91, 5.17, 24.69], [-0.02, 6.51, 22.46], [-0.97, 5.15, 20.44], [-0.91, 1.31, 31.23], [1.83, 5.17, 29.12], [-0.91, 1.3, 26.9], [1.83, 5.17, 24.67], [-0.92, 1.33, 22.48], [1.83, 5.17, 20.44], [-3.65, 9.05, 31.23], [-4.56, 7.75, 29.12], [-3.65, 9.04, 26.9], [-4.56, 7.76, 24.7], [-3.62, 9.0, 22.46], [-4.52, 7.82, 20.1], [-4.56, 3.89, 31.23], [-1.82, 7.75, 29.12], [-4.56, 3.88, 26.9], [-1.82, 7.75, 24.71], [-4.55, 3.83, 22.5], [-1.82, 7.75, 19.68], [-1.82, 3.89, 31.23], [-2.73, 2.59, 29.12], [-1.82, 3.88, 26.9], [-2.73, 2.59, 24.7], [-1.77, 3.82, 22.47], [-2.77, 2.53, 20.1], [-5.47, 6.47, 31.23], [-6.38, 5.17, 29.12], [-5.47, 6.46, 26.9], [-6.38, 5.18, 24.69], [-5.52, 6.53, 22.47], [-6.32, 5.19, 20.44]], "largest_force_eV_per_A": 0.077}, "run_times": ["structure search with the learned potential PET-MAD and D3 (90 atoms): 100 s on 16 vCPUs (Intel Xeon).", "r²SCAN+rVV10 relaxation of a slab in our DFT code, 2 runs (48 to 90 atoms): 83 to 249 s each on 16 vCPUs (AMD EPYC, Intel Xeon).", "r²SCAN+rVV10 single point of a slab in our DFT code, 2 runs (48 to 90 atoms): 56 to 199 s each on 16 vCPUs (AMD EPYC, Intel Xeon).", "r²SCAN+rVV10 relaxation of a slab in our DFT code (42 atoms): 189 s on 16 vCPUs (AMD EPYC).", "r²SCAN+rVV10 single point of a slab in our DFT code (42 atoms): 66 s on 16 vCPUs (AMD EPYC)."]}